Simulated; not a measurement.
{"formula": "Sr2Bi2O7", "space_group": "Imma", "property": "point defect", "of": {"defect": "Sr vacancy", "site": ["Sr", "4c", 0.25, 0.25, 0.25]}, "method": {"name": "HSE06 supercell at one k-point, with the atoms held where r²SCAN left them after a search in PBEsol, and corrected for its size", "program": "VASP 6.6.1, with our DFT code for the band gap and the permittivities, and pydefect 0.10.1 for the correction"}, "caution": "Some of these results are doubtful; see the notes after them.", "values": {"stable_charges": null, "transition_levels": null}, "structure": {"cell": {"a": 7.814, "b": 10.811, "c": 7.892}, "sites": [["Sr", "4a", 0, 0, 0], ["Sr", "4c", 0.25, 0.25, 0.25], ["Bi", "4b", 0, 0, 0.5], ["Bi", "4d", 0.25, 0.25, 0.75], ["O", "4e", 0, 0.25, 0.8526], ["O", "8h", 0, 0.0949, 0.2747], ["O", "16j", 0.2115, 0.1185, 0.5599]], "relaxed_in": "r²SCAN", "starting_structure": "a guess, made by putting other elements into another crystal's structure, and relaxing or resizing it with learned potentials"}, "ground_state": {"method": "r²SCAN", "program": "our DFT code", "energy_above_hull_meV_per_atom": 0, "magnetic_order": "none"}, "notes_on_the_results": {"notes": ["Charges from +4 to −2 were calculated, in a supercell of 88 atoms whose images lie 11.1 Å apart. There, at one mean-value k-point, away from Γ, VASP relaxed 45 defect structures with PBEsol, and then, with r²SCAN, the best at each charge that the defect held. A relaxation stops, often at its first step in the second functional, once it is predicted to gain under 4 meV more in the first or 8 meV in the second, and that gain is counted. One that runs out of steps may have up to 50 meV left. The size correction (after Kumagai and Oba) uses a static permittivity of 15 to 24 by axis. Of two sites it is on the one that is lowest at a charge of −2, by 0.18 eV in PBEsol. Its other charges were started only there, and on another site its levels may differ.", "VASP then ran HSE06 on seven of the defect's structures and on the perfect cell, with the atoms held. Those are the states that were stable in r²SCAN or might become so, and the hybrid hasn't tested any other charge. The valence-band top is the perfect cell's highest level, moved by r²SCAN's step from its k-point to the true top, and the gap of 1.7 eV is HSE06's by our DFT code. These values leave out spin–orbit coupling, which widens the ground state's gap by 0.04 eV.", "Its levels in HSE06 aren't settled, since not every run finished soundly.", "Counting from the valence-band top, the study from r²SCAN's energies, in the same gap, has (+3/+2) at 0.17 eV; (+2/+1) at 1.06 eV; (+1/−2) at 1.38 eV. Not all of that study's levels are settled.", "These further numbers aren't settled. By HSE06's own states, at +4, +3, +2, +1, 0 and −2, (+3/+2) lies 0.18 eV above the valence-band top, (+2/+1) lies 0.61 eV below the conduction-band bottom and (+1/−2) lies 0.26 eV below the conduction-band bottom.", "The remaining notes are on the crystal's structure and ground state.", "At its size, the gap in r²SCAN is typically 20 to 40% too narrow, by our tests, and can be under half the real one."], "on_the_method": {"known_error": "This sort of defect wasn't checked systematically, but donors' levels deeper than 0.1 eV were 0.3 eV from measured ones on average, and anion vacancies' 0.5 eV."}}, "run_times": {"this_property": ["Our DFT code, r²SCAN single point (22 atoms, 3×3×3 k-mesh): 12 s on 4 vCPUs (AMD EPYC).", "Our DFT code, HSE06 single point with band energies (22 atoms, 48 k-points, bands at 3 k-points): 16 min on 16 vCPUs (AMD EPYC).", "Our DFT code, r²SCAN single point with band energies (22 atoms, 4×4×4 k-mesh, bands at 4 k-points): 23 s on 4 vCPUs (AMD EPYC).", "Our DFT code, r²SCAN DFPT Γ-point phonons, permittivity and Born charges with their ground state (22 atoms, 4×4×4 k-mesh, further k-points of its own for the field's response): 2.1 min on 16 vCPUs (AMD EPYC).", "pydefect, finite-size charge corrections, 54 runs: 2 to 4 s each on 4 vCPUs, summing to 2.3 min.", "Its runs, timed or not, include those on the perfect crystal, and the semilocal search for the defect's structures."]}}